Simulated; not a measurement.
{"formula": "MnNi2Ir", "space_group": "P4/mmm", "property": "orbital make-up of the electronic states", "method": {"name": "r²SCAN, with Löwdin's projections of the states", "program": "our DFT code", "known_error": "In our tests on 61 crystals, our DFT code and VASP agreed within 0.05 eV on a centre and 1 point on a share nine times in ten, but another choice of orbitals often changes a share by 10 to 60% of itself, and typically moves a centre by 0.1 eV, or by 0.3 for an early metal's d and 0.7 for a metal's p."}, "notes": ["Our DFT code projects the states on free atoms' orbitals, made orthogonal by Löwdin's method, and our own script averages over energy, so counts and shares are approximate.", "A shell's centre is the mean energy of the middle 80% of its filled states, over all its element's atoms, and its marks are the means around their 10% and 90% points. Its count includes its share of the bonds, so a formally empty shell has one too.", "Energies are from the Fermi level, and states are counted down to −12 eV. A shell may have gaps between its marks, so its centre is a mean and needn't be a level. Weight in a distant band can pull a mark far out, and the centre too.", "Densities of states are of both spins, and are converged to about 5%, except beside narrow peaks and in dips. Those at the Fermi level are averaged over about 0.1 eV, so beside a steep edge they take in its tail.", "The rest of the states lies in shells that aren't named, such as most elements' outer s, or in no orbital, as between the atoms. Most metals' empty p shells aren't projected on, so their neighbours' counts and shares take in part of that weight.", "These states are calculated without spin–orbit coupling, which would split Ir 5d.", "The remaining notes are on the crystal's structure and ground state.", "r²SCAN can give a metal moments that are too large, or that the real one lacks, and can choose the wrong order."], "caution": "The crystal's structure or ground state is in some doubt; see the notes after the results.", "structure": {"cell": {"a": 3.638, "c": 3.667}, "sites": [["Mn", "1a", 0, 0, 0], ["Ni", "2e", 0, 0.5, 0.5], ["Ir", "1c", 0.5, 0.5, 0]], "relaxed_in": "r²SCAN", "starting_structure": "a calculated one from the Alexandria database"}, "values": {"filled_shells": {"Mn 3d": {"electrons_per_atom": 5.6, "centre_eV": -2.67, "lower_mark_eV": -4.9, "upper_mark_eV": -0.6}, "Ni 3d": {"electrons_per_atom": 8.8, "centre_eV": -2.07, "lower_mark_eV": -4.2, "upper_mark_eV": -0.7}, "Ir 5d": {"electrons_per_atom": 8.1, "centre_eV": -3.14, "lower_mark_eV": -5.3, "upper_mark_eV": -0.5}}, "states_at_the_fermi_level_per_eV_per_atom": 0.92, "mean_states_per_eV_per_atom_in_ranges_from_the_fermi_level": {"−1.5 to 0 eV": 1.7, "−0.3 to 0 eV": 1.14, "0 to 0.3 eV": 0.75, "0 to 1.5 eV": 0.51}, "shares_at_the_fermi_level_percent": {"Ni 3d": 42, "Ir 5d": 31, "Mn 3d": 17, "the rest": 11}, "states_at_the_fermi_level_per_eV_per_atom_of_its_element": {"Mn 3d": 0.61, "Ni 3d": 0.77, "Ir 5d": 1.12}}, "ground_state": {"method": "r²SCAN", "program": "our DFT code", "energy_above_hull_meV_per_atom": 65, "magnetic_order": "ferromagnetic", "kind_of_order_is_decided_in_this_method": false}, "notes_on_the_results": {"notes": ["Within 1.5 eV of the Fermi level the density of states, per eV and atom and averaged over about 0.1 eV, is highest (2.34) at −1.00 eV. Within 1.5 eV of the Fermi level it is lowest (0.23) at +1.15 eV.", "The remaining notes are on the crystal's structure and ground state.", "The magnetic order is undecided, since the lowest states are too close to rank with confidence."]}, "run_times": {"this_property": ["Our DFT code, r²SCAN single point with density of states (4 atoms, 10×10×10 k-mesh, 18×18×18 k-mesh for the density of states, spin-polarised): 2.4 min on 4 vCPUs (Intel Xeon)."]}}